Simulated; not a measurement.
{"formula": "Sr2BiAlO6", "space_group": "P2_1/c", "property": "band gap under pressure", "method": {"name": "r²SCAN, from cells of slightly less and more volume with the shape and atoms relaxed, at 0 K", "program": "dft", "known_error": "In our tests of r²SCAN on nine mostly stiff crystals without moments, the gap's dE/d ln V was on average 1.0 eV from the measured one and its dE/dP 7 meV per GPa, though a soft crystal's error per GPa can be many times that."}, "notes": ["The slopes leave out spin–orbit coupling, which can change them.", "The remaining notes are on the crystal's structure and ground state.", "The gap in r²SCAN is typically 20 to 30% too narrow, by our tests."], "values": {"gap_slope_with_pressure_meV_per_GPa": 47.0, "gap_slope_with_log_volume_eV": -7.18, "least_direct_gap_slope_with_log_volume_eV": -7.14, "hydrostatic_bulk_modulus_GPa": 153}, "structure": {"cell": {"a": 5.636, "b": 5.608, "c": 9.721, "beta": 125.3}, "sites": [["Sr", "4e", 0.2544, 0.0162, 0.751], ["Bi", "2a", 0, 0, 0], ["Al", "2d", 0.5, 0, 0.5], ["O", "4e", 0.2053, 0.0057, 0.2605], ["O", "4e", 0.2669, 0.7176, 0.0288], ["O", "4e", 0.3122, 0.2373, 0.029]], "relaxed_in": "r²SCAN", "starting_structure": "a calculated one from the Alexandria database"}, "ground_state": {"method": "r²SCAN", "program": "dft", "energy_above_hull_meV_per_atom": 21, "band_gap_eV": 1.52, "band_gap_with_spin_orbit_eV": 1.55, "magnetic_order": "none"}, "notes_on_the_results": {"notes": ["With 2% less and more volume (steps of 0.02 in ln V), and the shape and atoms relaxed, the pressure changes by +3.19 and −2.92 GPa, which is a bulk modulus of 153 GPa. Each 1% of volume changes a by 0.30%, b by 0.35% and c by 0.33%, and the angles too.", "The r²SCAN gap changes by +148 meV when squeezed and by −139 meV when stretched, so dE/d ln V is −7.18 eV and dE/dP is 47.0 meV per GPa.", "The least direct gap changes by +148 meV when squeezed and by −138 meV when stretched, so its dE/d ln V is −7.14 eV and its dE/dP is 46.8 meV per GPa."]}, "run_times": {"this_property": ["r²SCAN relaxation in a fixed cell, 9 runs (20 atoms, 150 k-points): from 15 s to 29 s (both of those: 3 steps) on 16 vCPUs (Intel Xeon), summing to 3.4 min.", "r²SCAN single point with band energies, 3 runs (20 atoms, 36 k-points): from 7 s to 10 s (both of those: bands at 58 k-points) on 16 vCPUs (Intel Xeon), summing to 25 s.", "Together these used 61 vCPU-minutes."]}}